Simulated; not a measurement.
{"formula": "Pt3Bi2Te2", "space_group": "C2/m", "property": "optical response and colour of a metal", "method": {"name": "r²SCAN", "program": "dft", "known_error": "In our tests on 21 metals, its reflectance near 633 nm missed the measured one by 4 percentage points in the median, but by 19 to 28 in copper, TiN and AuAl₂, and in an earlier test by 38 in VN."}, "notes": ["The spectrum is that of independent particles, without local fields or spin–orbit coupling. The free electrons' damping isn't calculated, but taken as 0.1 eV. The transitions between bands are smeared by 0.1 eV, and their lifetimes, which would smooth peaks and dips, are left out.", "A reflectance is a flat surface's at normal incidence, and the colour is that of its mirror reflection in daylight. They and ε are means over polarisations. The film is free-standing and has that mean ε, and the sunlight is AM1.5G. The sphere is far smaller than the wavelength, and a value for a range is a mean over photon energy.", "The lowest plasmon is taken as the first energy at which ε₁ rises through zero with an ε₂ under 2, or under 5 if that zero is sharp. The strongest peak of energy loss can lie far higher. Over 8 eV ε₁ often grazes zero, so the plasmon can be many eV wide, and another zero could have counted. Its energy hasn't been tested against measurement."], "values": {"unscreened_plasma_energy_of_free_electrons_eV": 4.42, "least_unscreened_plasma_energy_over_polarisations_eV": 3.5, "polarisation_of_plasmon_and_onset": "in the direction in which the crystal conducts best", "lowest_plasmon_eV": 15.91, "interband_onset_eV": null, "reflectance_percent": {"450 nm": 57, "550 nm": 60, "633 nm": 63, "650 nm": 64}, "permittivity_at_633_nm": {"ε1": -7.6, "ε2": 22}, "interband_ε2": {"0.5 eV": 64, "0.75 eV": 50, "1 eV": 45, "1.25 eV": 38, "1.5 eV": 30, "2 eV": 21, "3 eV": 12, "5 eV": 7.6}, "plasmonic_quality_−ε1/ε2_at_633_nm": 0.35, "colour_CIELAB": {"L*": 82, "a*": 1, "b*": 3, "C*": 4}, "sunlight_absorbed_by_an_opaque_piece_percent": 36, "daylight_through_a_10_nm_film_percent": 23, "width_of_hyperbolic_range_eV": 0.0, "absorption_of_a_small_sphere_in_water_um2_per_um3": {"400 to 700 nm": 17, "700 to 1350 nm": 4.0}, "mean_interband_ε2_from_800_to_2500_nm": 44}, "structure": {"cell": {"a": 13.111, "b": 4.309, "c": 7.065, "beta": 121.57}, "sites": [["Pt", "2a", 0, 0, 0], ["Pt", "4i", 0.2604, 0, 0.2356], ["Bi", "4i", 0.3648, 0, 0.7012], ["Te", "4i", 0.1195, 0, 0.7769]], "relaxed_in": "r²SCAN", "starting_structure": "a calculated one from the Alexandria database"}, "ground_state": {"method": "r²SCAN", "program": "dft", "energy_above_hull_meV_per_atom": 61, "magnetic_order": "none"}, "notes_on_the_results": {"notes": ["The free electrons' plasma energy is 4.42 eV (5.2 nearly perpendicular to the ab plane, 4.4 along b and 3.5 at 4° from a). The plasmon is given for light polarised in the direction in which the crystal conducts best. With the transitions between bands, the lowest plasmon lies at 15.91 eV, where that polarisation's ε₁ rises through zero and ε₂, with the free electrons' part, is 1.2.", "For light polarised in the direction in which the crystal conducts best, the ε₂ of the transitions between bands is already over 1 at 0.3 eV, the lowest energy that is looked at, so no onset is given. A clear window, in which it stays under 1 just above the plasmon, is looked for only where the plasmon lies under 5 eV.", "At 633 nm, depending on the polarisation, the reflectance runs from 60 to 68%, a contrast of 8 points.", "The absorption of a small sphere of it in water has no strong, clear peak between 0.5 and 5 eV, but rises to 63 μm² per μm³ by 5 eV. The sphere's plasmon needs ε₁ near −3.5 and a small ε₂.", "From 0.78 eV to 1.79 eV, ε₁ is negative for one polarisation and positive for another, and that is the widest of several such stretches. But to count as hyperbolic it has to be larger in size than ε₂ in both, and no such range is 0.05 eV wide. Within that stretch it comes nearest at 1.00 eV, where ε is −20 + 57i at 43° from c and 10 + 37i at 12° from a."]}, "run_times": {"this_property": ["r²SCAN single point with independent-particle optics (7 atoms, 360 k-points, 122 bands, k·p interpolation between the k-points): 3.0 min on 4 vCPUs (AMD EPYC)."]}}